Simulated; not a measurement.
{"formula": "Ti4Zn2N", "space_group": "Fd-3m", "property": "electric field gradients and quadrupole couplings", "method": {"name": "r²SCAN", "program": "dft", "known_error": "In our tests on 74 crystals, 83 quadrupole couplings of various elements lay typically 10% from the measured ones, and within 25% four times in five, though small ones can be far off."}, "notes": ["The gradients are for atoms at rest. Vzz is the tensor's principal value of largest size. A coupling is the size of eQVzz/h, for the isotope's tabulated quadrupole moment Q (Stone, IAEA, INDC(NDS)-0833, 2021). A site's number counts its element's sites in the structure's order."], "caution": "Some of these results are doubtful; see the notes after them.", "values": {"sites": {"Ti1": {"Vzz_1e21_V_per_m2": 2.67, "asymmetry": 0.0, "isotope": "49Ti", "quadrupole_coupling_size_MHz": 16.0, "highest_NQR_line_MHz": 3.42}, "Ti2": {"Vzz_1e21_V_per_m2": -2.66, "asymmetry": 0.93, "isotope": "49Ti", "quadrupole_coupling_size_MHz": 15.9, "highest_NQR_line_MHz": 3.09}, "Zn": {"Vzz_1e21_V_per_m2": 2.75, "asymmetry": 0.0, "isotope": "67Zn", "quadrupole_coupling_size_MHz": 8.12, "highest_NQR_line_MHz": 2.44}, "N": {"Vzz_1e21_V_per_m2": 0.1, "asymmetry": 0.0, "Vzz_axis": "along ⟨111⟩", "isotope": "14N", "quadrupole_coupling_size_MHz": 0.05, "highest_NQR_line_MHz": 0.037}}}, "structure": {"origin_choice": 2, "cell": {"a": 11.553}, "sites": [["Ti", "16c", 0, 0, 0], ["Ti", "48f", 0.4445, 0.125, 0.125], ["Zn", "32e", 0.2127, 0.2127, 0.2127], ["N", "16d", 0.5, 0.5, 0.5]], "relaxed_in": "r²SCAN", "starting_structure": "a calculated one from the Alexandria database"}, "ground_state": {"method": "r²SCAN", "program": "dft", "energy_above_hull_meV_per_atom": 83, "magnetic_order": "none"}, "notes_on_the_results": {"notes": ["At N, a coarser mesh of k-points changes the gradient by 13%.", "Among the atoms of N, Vzz lies along 4 different directions.", "By Löwdin's projections, N's p orbital along the axis of Vzz holds 1.43 electrons, and the two across it 1.44 each on average. These counts move charge from anions to cations, so they compare only between sites with like neighbours, and to about 0.03 electron. In our tests an imbalance of under 0.2 electron followed the gradient poorly.", "At Ti1, Ti2 and Zn, a coarser mesh of k-points may change the gradient by up to a quarter, or by 0.04 × 10²¹ V/m² where it is small.", "Where the asymmetry is near 1, Vzz's sign and axis say little."]}, "run_times": {"this_property": ["r²SCAN single point with electric field gradients (28 atoms, 7×7×7 k-mesh): 24 s on 16 vCPUs (Intel Xeon).", "r²SCAN single point with electric field gradients (28 atoms, 5×5×5 k-mesh): 27 s on 4 vCPUs (Intel Xeon).", "r²SCAN single point (28 atoms, 6×6×6 k-mesh): 58 s on 4 vCPUs (Intel Xeon).", "Together these used 12 vCPU-minutes."]}}